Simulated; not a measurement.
{"formula": "Ba2Mg6Sn3", "space_group": "P-62m", "property": "orbital make-up of the electronic states", "method": {"name": "r²SCAN, with Löwdin's projections of the states", "program": "our DFT code", "known_error": "In our tests on 61 crystals, our DFT code and VASP agreed within 0.05 eV on a centre and 1 point on a share nine times in ten, but another choice of orbitals often changes a share by 10 to 60% of itself, and typically moves a centre by 0.1 eV, or by 0.3 for an early metal's d and 0.7 for a metal's p."}, "notes": ["Our DFT code projects the states on free atoms' orbitals, made orthogonal by Löwdin's method, and our own script averages over energy, so counts and shares are approximate.", "A shell's centre is the mean energy of the middle 80% of its filled states, over all its element's atoms, and its marks are the means around their 10% and 90% points. Its count includes its share of the bonds, so a formally empty shell has one too.", "Energies are from the Fermi level, and states are counted down to −17 eV. A shell may have gaps between its marks, so its centre is a mean and needn't be a level. Weight in a distant band can pull a mark far out, and the centre too.", "Densities of states are of both spins, and are converged to about 5%, except beside narrow peaks and in dips. Those at the Fermi level are averaged over about 0.1 eV, so beside a steep edge they take in its tail.", "The rest of the states lies in shells that aren't named, such as most elements' outer s, or in no orbital, as between the atoms. Most metals' empty p shells aren't projected on, so their neighbours' counts and shares take in part of that weight.", "The empty d shell of Ba is projected on for the shares, and not for the counts.", "The d shell of Ba is wide enough to take in part of the neighbours' states, so its weight at the Fermi level can be too high.", "These states are calculated without spin–orbit coupling, which would split Ba 5p and Sn 5p."], "values": {"filled_shells": {"Ba 5p": {"electrons_per_atom": 6.0, "centre_eV": -13.93, "lower_mark_eV": -14.0, "upper_mark_eV": -13.9}, "Sn 5s": {"electrons_per_atom": 1.7, "centre_eV": -7.27, "lower_mark_eV": -7.9, "upper_mark_eV": -4.1}, "Sn 5p": {"electrons_per_atom": 4.3, "centre_eV": -1.85, "lower_mark_eV": -3.6, "upper_mark_eV": -0.7}}, "states_at_the_fermi_level_per_eV_per_atom": 0.34, "mean_states_per_eV_per_atom_in_ranges_from_the_fermi_level": {"−1.5 to 0 eV": 0.56, "−0.3 to 0 eV": 0.36, "0 to 0.3 eV": 0.34, "0 to 1.5 eV": 0.27}, "shares_at_the_fermi_level_percent": {"Ba 5d": 35, "Sn 5p": 27, "Sn 5s": 1, "the rest": 38}, "states_at_the_fermi_level_per_eV_per_atom_of_its_element": {"Ba 5d": 0.64, "Sn 5s": 0.011, "Sn 5p": 0.33}}, "structure": {"cell": {"a": 8.84, "c": 4.839}, "sites": [["Ba", "2c", "1/3", "2/3", 0], ["Mg", "3f", 0.1952, 0, 0], ["Mg", "3g", 0.7102, 0, 0.5], ["Sn", "3g", 0.3708, 0, 0.5]], "relaxed_in": "r²SCAN", "starting_structure": "a calculated one from the Alexandria database"}, "ground_state": {"method": "r²SCAN", "program": "our DFT code", "energy_above_hull_meV_per_atom": 28, "magnetic_order": "none"}, "notes_on_the_results": {"notes": ["Within 1.5 eV of the Fermi level the density of states, per eV and atom and averaged over about 0.1 eV, is highest (0.82) at −1.15 eV. It stays above half of that from −1.78 to −0.63 eV, which reaches beyond those 1.5 eV. Within 1.5 eV of the Fermi level it is lowest (0.13) at +0.65 eV."]}, "run_times": {"this_property": ["Our DFT code, r²SCAN single point with density of states, 2 runs (11 atoms, 200 k-points, 1,134-point k-mesh for the density of states): 35 to 38 s each on 16 vCPUs (AMD EPYC).", "Of these, the runs added for the analysis of the shells (methods run: r²SCAN) used 10 vCPU-minutes.", "Of these, the runs added for the analysis of the Fermi level (methods run: r²SCAN) used 9.3 vCPU-minutes.", "A calculation may also rest on runs that weren't added for it."]}}